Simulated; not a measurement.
{"formula": "BiCu(PO4)2", "space_group": "P2_1/m", "property": "relaxed structure and formation energy", "method": {"name": "r²SCAN", "program": "dft", "known_error": "On oxides and halides in our tests, it missed measured formation enthalpies by 0.07 eV per atom and volumes by 1% on average. Its competing phases and elements may have used any of our builds. Put on one zero, their energies agreed within 0.13 meV per atom in nine of ten, but about one magnetic run in fifty ended in another state."}, "notes": ["The values with spin–orbit coupling rest on a further run, with no atom moved and the spins started along c. All the others leave it out. In our tests on four compounds of Pb, formation energies lay 0.12 eV per atom below measured enthalpies on average without the coupling, and 0.03 below with it.", "The hull is built from a list of measured and predicted phases of these elements, in the same method. Most of those were relaxed by a learned potential and then loosely by DFT, which in a few left the potential's cell as it was.", "In our tests the cohesive energies of 22 transition metals missed by 0.4 eV per atom on average, and a compound carries its elements' errors in proportion.", "Without spin–orbit coupling, which lowers free atoms of Tl, Pb, Bi and Po, the cohesive energy is too high.", "A label such as P1 counts that element's sites, in the structure's order.", "r²SCAN binds monovalent Cu in oxides too weakly against divalent Cu and the metal, by about 0.1 eV for each Cu atom in our test against measurement. So it makes Cu₂O unstable against CuO and Cu, though the real one is stable.", "Its gap is called direct or indirect in the zone of the magnetic cell, which is twice as large as the crystal's primitive cell and folds its bands.", "r²SCAN can choose the wrong magnetic order, or give one to a crystal that really has none."], "caution": "Some of these results are doubtful; see the notes after them.", "structure": {"cell": {"a": 4.942, "b": 6.312, "c": 9.991, "beta": 96.9}, "sites": [["Bi", "2e", 0.0947, 0.25, 0.3006], ["Cu", "2e", 0.3467, 0.25, 0.7996], ["P", "2e", 0.5982, 0.25, 0.0962], ["P", "2e", 0.829, 0.25, 0.5947], ["O", "2e", 0.1383, 0.25, 0.6278], ["O", "2e", 0.2967, 0.25, 0.1173], ["O", "2e", 0.6201, 0.25, 0.9463], ["O", "2e", 0.7624, 0.25, 0.4407], ["O", "4f", 0.3063, 0.56, 0.3415], ["O", "4f", 0.2413, 0.5597, 0.8303]], "relaxed_in": "r²SCAN", "before_relaxation": {"source": "a calculated one from the Materials Project", "space_group": "P2_1/m", "cell": {"a": 5.4, "b": 6.287, "c": 10.356, "beta": 96.28}, "sites": [["Bi", "2e", 0.0554, 0.25, 0.2869], ["Cu", "2e", 0.343, 0.25, 0.816], ["P", "2e", 0.555, 0.25, 0.0952], ["P", "2e", 0.8634, 0.25, 0.6119], ["O", "2e", 0.1524, 0.25, 0.6519], ["O", "2e", 0.2755, 0.25, 0.1039], ["O", "2e", 0.6048, 0.25, 0.9503], ["O", "2e", 0.825, 0.25, 0.4624], ["O", "4f", 0.2637, 0.5552, 0.33], ["O", "4f", 0.2956, 0.5588, 0.8309]]}}, "values": {"formation_energy_eV_per_atom": -1.766, "energy_above_hull_meV_per_atom": 109, "cohesive_energy_eV_per_atom": 4.74, "band_gap_eV": 0.08, "gap_is_direct": false, "least_direct_gap_eV": 0.09, "density_g_per_cm3": 4.96, "volume_Å3_per_atom": 12.89, "magnetic_order": "antiferromagnetic", "kind_of_order_is_decided_in_this_method": true, "net_moment_μB_per_formula_unit": 0.0, "formation_energy_with_spin_orbit_eV_per_atom": -1.722, "band_gap_with_spin_orbit_eV": 0.08, "dimensions_of_bonding": 3, "is_polar": false, "nearest_neighbours_Å": {"P–O": 1.51, "Cu–O": 1.87, "Bi–O": 2.19}, "neighbours": {"Bi": "6 O at 2.19 to 2.32 Å", "Cu": "6 O (4 at 1.87 to 2.06 and 2 at 2.64 Å)", "P1 and P2": "4 O at 1.51 to 1.57 Å", "O1 and O3": "1 P at 1.51 to 1.52 Å and 1 Cu at 1.87 to 1.89 Å (P–O–Cu 128 to 130°)", "O2 and O4": "1 P at 1.53 Å and 1 Bi at 2.19 to 2.28 Å (P–O–Bi 122 to 132°)", "O5": "1 P at 1.55 Å, 1 Bi at 2.23 Å (P–O–Bi 123°) and 1 Cu at 2.64 Å", "O6": "1 P at 1.57 Å, 1 Cu at 2.06 Å (P–O–Cu 132°) and 1 Bi at 2.32 Å"}, "shortest_distances_of_other_pairs_Å": {"Bi–Cu": 3.9}, "lowest_mixture_of_other_formulas": [{"formula": "BiPO4", "space_group": "P2_1/c", "share_of_atoms": 0.5, "formation_energy_eV_per_atom": -2.089, "structure_is_from": "the Materials Project"}, {"formula": "Cu2P2O7", "space_group": "C2/c", "share_of_atoms": 0.458, "formation_energy_eV_per_atom": -1.811, "structure_is_from": "the Materials Project"}, {"formula": "O2", "space_group": "C2/m", "share_of_atoms": 0.042, "formation_energy_eV_per_atom": -0.028, "structure_is_from": "the Materials Project"}], "energy_above_that_mixture_meV_per_atom": 109}, "notes_on_the_results": {"notes": ["DFT took every step of the relaxation. Its relaxation looked for no distortion of lower symmetry, except any that an order of spins or orbitals brings. A separate calculation of its harmonic phonons, in the same method, gave an imaginary mode. That may mean that the crystal would distort at 0 K, but in a metal or a magnet it can also be only an error of that calculation. These values are for the structure as given.", "Through its 6 O, Bi shares an edge with 1 P, and corners with 4 Cu and 4 P. Through its 6 O, Cu shares an edge with 1 P, and corners with 4 Bi and 4 P. Through its 4 O, P1 shares an edge with 1 Bi, and corners with 1 Bi and 3 Cu. Through its 4 O, P2 shares an edge with 1 Cu, and corners with 3 Bi and 1 Cu.", "Started from a learned potential's guess instead, DFT ends with 22 of the 24 atoms over 0.15 Å from the places that are given, by up to 1.17 Å for O, in a cell that is strained by up to 17%, and with other spins. That is 58 meV higher for all 24 atoms together, though on another k-mesh.", "The formation energy is relative to rhombohedral Bi, fcc Cu, black P (measured enthalpies usually start from red P or else from white P, which lies higher) and O₂ molecules.", "Another structure of this formula, one from the Materials Project in space group P2_1/m too, lies 3 meV per atom above the crystal, which counts as a tie, and its volume is about 10% larger.", "In its magnetic order, a distortion strains the crystal by up to 0.2% and shifts atoms by up to 0.05 Å, which is averaged out in the structure that is given. Before that averaging, Cu has 6 O (4 at 1.87 to 2.06 and 2 at 2.60 to 2.68 Å).", "Spin–orbit coupling changes the gap by at most a third, and on average narrows the direct gaps by under a third of the least one, so the bands are taken not to be inverted by it. Its band edges weren't searched for again with spin–orbit coupling, so its gap with that may be too wide.", "Without a U, the gap in r²SCAN of a compound with moments on an open d shell can be several times too narrow."]}, "run_times": {"relaxation_and_ground_state": ["The learned potential PET-MAD, first guess at the structure, which DFT may not use (24 atoms): 18 s on 4 vCPUs (AMD EPYC).", "r²SCAN single point, 7 runs (24 atoms): from 11 s (40 k-points, light settings) to 30 s (30 k-points, spin-polarised) on 4 vCPUs (AMD EPYC), summing to 2.1 min.", "r²SCAN single point, 34 runs: from 8 s (24 atoms, 40 k-points, spin-polarised, light settings) to 93 s (48 atoms, 144 k-points, spin-polarised) on 16 vCPUs, summing to 9.9 min.", "r²SCAN relaxation, 10 runs: from 9 s (24 atoms, 60 k-points, 2 steps) to 2.0 min (48 atoms, 54 k-points, spin-polarised, 14 steps) on 16 vCPUs, summing to 7.7 min.", "r²SCAN single point with band energies, 5 runs (48 atoms, spin-polarised): from 41 s (48 k-points, bands at 17 k-points) to 5.5 min (144 k-points, bands at 231 k-points) on 16 vCPUs, summing to 13 min.", "r²SCAN+SOC single point with band energies (48 atoms, 48 k-points, bands at 17 k-points): 3.0 min on 16 vCPUs (AMD EPYC).", "Together these used 9.1 vCPU-hours."]}}